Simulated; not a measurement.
{"material": "SrZrO₃/PbZrO₃ on BiSc₀.₂₅In₀.₇₅O₃(001)", "family": "junctions of perovskite oxides", "design": {"substrate": "BiSc0.25In0.75O3", "face": "001", "first": "SrZrO3", "second": "PbZrO3"}, "junction": "SrZrO₃/PbZrO₃ on BiSc₀.₂₅In₀.₇₅O₃(001)", "structure": "perovskite", "substrate": "BiSc₀.₂₅In₀.₇₅O₃", "face": "(001)", "method": {"program": "dft", "version": "0.2.0 for most permittivities and relaxations of superlattices", "settings": "PAW at 520 eV. Each layer is relaxed in r²SCAN as a strained bulk crystal. Its band edges are those of a dielectric-dependent hybrid, which is PBE0 with its share of exact exchange set once to the inverse of the layer's electronic permittivity in r²SCAN. r²SCAN adds the shifts from a finer k-mesh and from spin–orbit coupling. The potentials at the atoms of an r²SCAN superlattice line up the two layers, whose middles are held while the interfaces relax, and the barriers are the mean of its two interfaces'."}, "check_against_measurements": {"summary": "The barrier for holes was compared with five measured junctions (Schafranek et al., 2011; Treske et al., 2015; Baniecki et al., 2017; Kim et al., 2019; Hoffmann et al., 2026), which are too few for a verdict. Two of the five are photoemission values that their authors think 0.3 and 0.4 eV too small, and two more junctions were left out since laboratories disagree. Its mean error was 0.58 eV in a value, more than the measured values' mean size of 0.34 eV, and 0.43 eV in a change between two junctions, which beats predicting no change (0.73 eV) only through one of the five. Two barriers calculated as 1.1 eV were measured as 0.16 and 0.30 eV, and one calculated as −0.54 eV as 0.15 eV. HSE06, which hadn't been chosen beforehand, did better on the same five, with 0.37 eV in a value and 0.16 eV in a change. The barrier for electrons did worse than predicting no change, with a mean error of 1.2 eV on six junctions, whose values were derived from valence offsets and gaps, or from tunnelling fits that their authors call underestimates (Kim et al., 2017 and 2019; Cho et al., 2021). Alloys and the gaps are unchecked.", "properties": {"barrier for holes": {"bar": "missed, with too few cases, an error in a change of 0.43 eV, against a bar of 0.35 and 0.73 for predicting no change, and an error in a value of 0.58 eV, against a bar of 0.17", "least_change_taken_as_resolved": "0.75 eV"}}, "failed": {"barrier for electrons": "an error in a change of 0.83 eV, against a bar of 0.13 and 0.27 for predicting no change"}}, "warnings": "An alloy is one small ordered cell, the interfaces are undoped, and the atoms don't vibrate. Whether a layer could be grown, or would relax its strain, separate or take another structure, is untested. Each bulk layer keeps a centre of inversion, so a ferroelectric is calculated unpolarised. The superlattice's free planes can polarise. In five junctions with a titanate, barring their moves in the plane changed the r²SCAN line-up by up to 0.05 eV. Relaxed in the DFT code's r²SCAN, eleven alloys' lattice constants lay from 0.1% below to 0.8% above the interpolated ones, so an alloy's strains can be out by that much. Two B cations in equal amounts are in rock-salt order, whose gap may be far from a random alloy's. The layers share an AO plane at one interface and a BO₂ plane at the other, and the barriers are the mean of the two. Those planes leave no charge even where the cations' valences differ, so any electron gas is left out.", "definitions": "The barrier for electrons is the second layer's conduction edge less the first's, and that for holes is the first's valence edge less the second's. Of the four methods, the last is the result, and the only one that the check against measurements speaks of. The substrate only sets the lattice in the plane. Strain is positive under tension, against a lattice that in an alloy is interpolated linearly between calculated ones.", "barriers_from_the_first_layer_into_the_second_eV": {"r²SCAN": {"electrons": -0.371, "holes": -0.739}, "HSE06": {"electrons": -0.529, "holes": -1.029}, "dielectric-dependent hybrid": {"electrons": -0.722, "holes": -1.334}, "that hybrid with spin–orbit coupling": {"electrons": -1.094, "holes": -1.327}}, "calculated_alignment": "straddling (type I)", "layers": [{"material": "SrZrO₃", "is_an_ordered_model_of_an_alloy": false, "strains_along_the_cell_vectors_in_the_plane_percent": [-0.76, -0.76], "principal_strains_in_the_plane_percent": [-0.76, -0.76], "strain_along_the_growth_percent": 0.44, "mean_bonds_A": {"Zr–O": 2.095}, "mean_B_O_B_angles_degrees": {"in the plane": 155.1, "across the plane": 156.7}, "electronic_permittivity_r2scan": 4.25, "share_of_exact_exchange": 0.235, "orbitals_of_the_edges_r2scan": {"valence": {"O 2p": 0.978, "Sr 5s": 0.009}, "conduction": {"O 2p": 0.025, "Zr 4d": 0.974}}, "gap_eV": {"r²SCAN": 4.282, "HSE06": 5.301, "dielectric-dependent hybrid": 5.921, "that hybrid with spin–orbit coupling": 5.915}, "structure_before_relaxing_A": {"symbols": ["O", "O", "O", "O", "O", "O", "O", "O", "O", "O", "O", "O", "Zr", "Zr", "Zr", "Zr", "Sr", "Sr", "Sr", "Sr"], "cell": [[5.768, 0.0, 0.0], [0.0, 5.768, 0.0], [0.0, 0.0, 8.257566]], "positions": [[1.2978, 1.5862, -0.206424], [4.1818, 1.2978, 0.206424], [1.5862, 4.4702, -0.206424], [4.4702, 4.1818, 0.206424], [0.288421, 0.0, 2.064391], [2.595579, 2.884, 2.064391], [1.2978, 1.5862, 4.335207], [4.1818, 1.2978, 3.922358], [1.5862, 4.4702, 4.335207], [4.4702, 4.1818, 3.922358], [-0.288421, 0.0, 6.193174], [3.172421, 2.884, 6.193174], [0.0, 0.0, 0.0], [2.884, 2.884, 0.0], [0.0, 0.0, 4.128783], [2.884, 2.884, 4.128783], [2.884, 0.0, 2.064391], [0.0, 2.884, 2.064391], [2.884, 0.0, 6.193174], [0.0, 2.884, 6.193174]]}, "structure_after_relaxing_A": {"symbols": ["O", "O", "O", "O", "O", "O", "O", "O", "O", "O", "O", "O", "Zr", "Zr", "Zr", "Zr", "Sr", "Sr", "Sr", "Sr"], "cell": [[5.768, 0.0, 0.0], [0.0, 5.768, 0.0], [0.0, 0.0, 8.256137]], "positions": [[1.215122, 1.669569, 7.941886], [4.099122, 1.214431, 0.314251], [1.668878, 4.553569, 7.941886], [4.552878, 4.098431, 0.314251], [0.414114, 0.101122, 2.064034], [2.469886, 2.985122, 2.064034], [1.215122, 1.669569, 4.442319], [4.099122, 1.214431, 3.813818], [1.668878, 4.553569, 4.442319], [4.552878, 4.098431, 3.813818], [5.353886, -0.101122, 6.192103], [3.298114, 2.782878, 6.192103], [0.0, -0.0, -0.0], [2.884, 2.884, -0.0], [0.0, -0.0, 4.128068], [2.884, 2.884, 4.128068], [2.916199, -0.170222, 2.064034], [-0.032199, 2.713778, 2.064034], [2.851801, 0.170222, 6.192103], [0.032199, 3.054222, 6.192103]]}}, {"material": "PbZrO₃", "is_an_ordered_model_of_an_alloy": false, "strains_along_the_cell_vectors_in_the_plane_percent": [-1.33, -1.33], "principal_strains_in_the_plane_percent": [-1.33, -1.33], "strain_along_the_growth_percent": 1.21, "mean_bonds_A": {"Zr–O": 2.1}, "mean_B_O_B_angles_degrees": {"in the plane": 155.4, "across the plane": 159.7}, "electronic_permittivity_r2scan": 5.94, "share_of_exact_exchange": 0.168, "orbitals_of_the_edges_r2scan": {"valence": {"O 2p": 0.759, "Pb 6s": 0.232}, "conduction": {"O 2s": 0.146, "O 2p": 0.091, "Zr 4s": 0.011, "Zr 5s": 0.012, "Zr 4d": 0.056, "Pb 6p": 0.682}}, "gap_eV": {"r²SCAN": 3.172, "HSE06": 3.743, "dielectric-dependent hybrid": 3.865, "that hybrid with spin–orbit coupling": 3.494}, "structure_before_relaxing_A": {"symbols": ["O", "O", "O", "O", "O", "O", "O", "O", "O", "O", "O", "O", "Zr", "Zr", "Zr", "Zr", "Pb", "Pb", "Pb", "Pb"], "cell": [[5.768, 0.0, 0.0], [0.0, 5.768, 0.0], [0.0, 0.0, 8.333896]], "positions": [[1.2978, 1.5862, -0.20836], [4.1818, 1.2978, 0.20836], [1.5862, 4.4702, -0.20836], [4.4702, 4.1818, 0.20836], [0.288383, 0.0, 2.083474], [2.595617, 2.884, 2.083474], [1.2978, 1.5862, 4.375308], [4.1818, 1.2978, 3.958588], [1.5862, 4.4702, 4.375308], [4.4702, 4.1818, 3.958588], [-0.288383, 0.0, 6.250422], [3.172383, 2.884, 6.250422], [0.0, 0.0, 0.0], [2.884, 2.884, 0.0], [0.0, 0.0, 4.166948], [2.884, 2.884, 4.166948], [2.884, 0.0, 2.083474], [0.0, 2.884, 2.083474], [2.884, 0.0, 6.250422], [0.0, 2.884, 6.250422]]}, "structure_after_relaxing_A": {"symbols": ["O", "O", "O", "O", "O", "O", "O", "O", "O", "O", "O", "O", "Zr", "Zr", "Zr", "Zr", "Pb", "Pb", "Pb", "Pb"], "cell": [[5.768, 0.0, 0.0], [0.0, 5.768, 0.0], [0.0, 0.0, 8.367006]], "positions": [[1.18899, 1.693144, 8.10099], [4.07299, 1.190856, 0.266016], [1.69501, 4.577144, 8.10099], [4.57901, 4.074856, 0.266016], [0.371436, 0.053323, 2.091751], [2.512564, 2.937323, 2.091751], [1.18899, 1.693144, 4.449519], [4.07299, 1.190856, 3.917487], [1.69501, 4.577144, 4.449519], [4.57901, 4.074856, 3.917487], [5.396564, -0.053323, 6.275254], [3.255436, 2.830677, 6.275254], [0.0, -0.0, 0.0], [2.884, 2.884, 0.0], [0.0, -0.0, 4.183503], [2.884, 2.884, 4.183503], [2.884581, -0.098325, 2.091751], [-0.000581, 2.785675, 2.091751], [2.883419, 0.098325, 6.275254], [0.000581, 2.982325, 6.275254]]}}], "superlattice": {"thicknesses_A": {"PbZrO₃": 23.0, "SrZrO₃": 26.8}, "atoms_held": [1, 3, 6, 8, 11, 14, 17, 20, 23, 26, 29, 31, 34, 36, 39, 42, 45, 48, 51, 53, 56, 59, 63, 66, 70, 73, 76, 79, 82, 85, 89, 92, 95, 98, 102, 105, 108, 111, 115, 118], "structure_before_relaxing_A": {"symbols": ["O", "O", "O", "O", "O", "O", "O", "O", "O", "O", "O", "O", "O", "O", "O", "O", "O", "O", "O", "O", "O", "O", "O", "O", "O", "O", "O", "O", "O", "O", "O", "O", "O", "Zr", "Zr", "Zr", "Zr", "Zr", "Zr", "Zr", "Zr", "Zr", "Zr", "Zr", "Pb", "Pb", "Pb", "Pb", "Pb", "Pb", "Pb", "Pb", "Pb", "Pb", "Pb", "O", "O", "O", "O", "O", "O", "O", "O", "O", "O", "O", "O", "O", "O", "O", "O", "O", "O", "O", "O", "O", "O", "O", "O", "O", "O", "O", "O", "O", "O", "O", "O", "O", "O", "O", "O", "O", "O", "O", "Zr", "Zr", "Zr", "Zr", "Zr", "Zr", "Zr", "Zr", "Zr", "Zr", "Zr", "Zr", "Zr", "Sr", "Sr", "Sr", "Sr", "Sr", "Sr", "Sr", "Sr", "Sr", "Sr", "Sr", "Sr", "Sr"], "cell": [[5.768, 0.0, 0.0], [0.0, 5.768, 0.0], [0.0, 0.0, 49.841712]], "positions": [[1.18899, 1.693144, 49.575696], [1.18899, 1.693144, 8.10099], [1.18899, 1.693144, 16.467996], [4.07299, 1.190856, 8.633022], [4.07299, 1.190856, 17.000028], [1.69501, 4.577144, 49.575696], [1.69501, 4.577144, 8.10099], [1.69501, 4.577144, 16.467996], [4.57901, 4.074856, 8.633022], [4.57901, 4.074856, 17.000028], [0.371436, 0.053323, 2.091751], [0.371436, 0.053323, 10.458757], [0.371436, 0.053323, 18.825763], [2.512564, 2.937323, 2.091751], [2.512564, 2.937323, 10.458757], [2.512564, 2.937323, 18.825763], [1.18899, 1.693144, 4.449519], [1.18899, 1.693144, 12.816525], [1.18899, 1.693144, 21.183531], [4.07299, 1.190856, 3.917487], [4.07299, 1.190856, 12.284493], [4.07299, 1.190856, 20.651499], [1.69501, 4.577144, 4.449519], [1.69501, 4.577144, 12.816525], [1.69501, 4.577144, 21.183531], [4.57901, 4.074856, 3.917487], [4.57901, 4.074856, 12.284493], [4.57901, 4.074856, 20.651499], [5.396564, 5.714677, 6.275254], [5.396564, 5.714677, 14.64226], [3.255436, 2.830677, 6.275254], [3.255436, 2.830677, 14.64226], [3.255436, 2.830677, 23.009266], [0.0, 0.0, 0.0], [0.0, 0.0, 8.367006], [0.0, 0.0, 16.734012], [2.884, 2.884, 8.367006], [2.884, 2.884, 16.734012], [0.0, 0.0, 4.183503], [0.0, 0.0, 12.550509], [0.0, 0.0, 20.917515], [2.884, 2.884, 4.183503], [2.884, 2.884, 12.550509], [2.884, 2.884, 20.917515], [2.884581, 5.669675, 2.091751], [2.884581, 5.669675, 10.458757], [2.884581, 5.669675, 18.825763], [5.767419, 2.785675, 2.091751], [5.767419, 2.785675, 10.458757], [5.767419, 2.785675, 18.825763], [2.883419, 0.098325, 6.275254], [2.883419, 0.098325, 14.64226], [0.000581, 2.982325, 6.275254], [0.000581, 2.982325, 14.64226], [0.000581, 2.982325, 23.009266], [1.215122, 1.669569, 24.75905], [1.215122, 1.669569, 33.015187], [1.215122, 1.669569, 41.271324], [4.099122, 1.214431, 25.387552], [4.099122, 1.214431, 33.643689], [4.099122, 1.214431, 41.899826], [4.099122, 1.214431, 0.314251], [1.668878, 4.553569, 24.75905], [1.668878, 4.553569, 33.015187], [1.668878, 4.553569, 41.271324], [4.552878, 4.098431, 25.387552], [4.552878, 4.098431, 33.643689], [4.552878, 4.098431, 41.899826], [4.552878, 4.098431, 0.314251], [0.414114, 0.101122, 27.137335], [0.414114, 0.101122, 35.393472], [0.414114, 0.101122, 43.649609], [2.469886, 2.985122, 27.137335], [2.469886, 2.985122, 35.393472], [2.469886, 2.985122, 43.649609], [1.215122, 1.669569, 29.51562], [1.215122, 1.669569, 37.771757], [1.215122, 1.669569, 46.027894], [4.099122, 1.214431, 28.887119], [4.099122, 1.214431, 37.143256], [4.099122, 1.214431, 45.399393], [1.668878, 4.553569, 29.51562], [1.668878, 4.553569, 37.771757], [1.668878, 4.553569, 46.027894], [4.552878, 4.098431, 28.887119], [4.552878, 4.098431, 37.143256], [4.552878, 4.098431, 45.399393], [5.353886, 5.666878, 23.009267], [5.353886, 5.666878, 31.265404], [5.353886, 5.666878, 39.521541], [5.353886, 5.666878, 47.777678], [3.298114, 2.782878, 31.265404], [3.298114, 2.782878, 39.521541], [3.298114, 2.782878, 47.777678], [-0.0, -0.0, 25.073301], [-0.0, -0.0, 33.329438], [-0.0, -0.0, 41.585575], [2.884, 2.884, 25.073301], [2.884, 2.884, 33.329438], [2.884, 2.884, 41.585575], [2.884, 2.884, 0.0], [-0.0, -0.0, 29.201369], [-0.0, -0.0, 37.457506], [-0.0, -0.0, 45.713643], [2.884, 2.884, 29.201369], [2.884, 2.884, 37.457506], [2.884, 2.884, 45.713643], [2.916199, 5.597778, 27.137335], [2.916199, 5.597778, 35.393472], [2.916199, 5.597778, 43.649609], [5.735801, 2.713778, 27.137335], [5.735801, 2.713778, 35.393472], [5.735801, 2.713778, 43.649609], [2.851801, 0.170222, 23.009267], [2.851801, 0.170222, 31.265404], [2.851801, 0.170222, 39.521541], [2.851801, 0.170222, 47.777678], [0.032199, 3.054222, 31.265404], [0.032199, 3.054222, 39.521541], [0.032199, 3.054222, 47.777678]]}, "structure_after_relaxing_A": {"symbols": ["O", "O", "O", "O", "O", "O", "O", "O", "O", "O", "O", "O", "O", "O", "O", "O", "O", "O", "O", "O", "O", "O", "O", "O", "O", "O", "O", "O", "O", "O", "O", "O", "O", "Zr", "Zr", "Zr", "Zr", "Zr", "Zr", "Zr", "Zr", "Zr", "Zr", "Zr", "Pb", "Pb", "Pb", "Pb", "Pb", "Pb", "Pb", "Pb", "Pb", "Pb", "Pb", "O", "O", "O", "O", "O", "O", "O", "O", "O", "O", "O", "O", "O", "O", "O", "O", "O", "O", "O", "O", "O", "O", "O", "O", "O", "O", "O", "O", "O", "O", "O", "O", "O", "O", "O", "O", "O", "O", "O", "Zr", "Zr", "Zr", "Zr", "Zr", "Zr", "Zr", "Zr", "Zr", "Zr", "Zr", "Zr", "Zr", "Sr", "Sr", "Sr", "Sr", "Sr", "Sr", "Sr", "Sr", "Sr", "Sr", "Sr", "Sr", "Sr"], "cell": [[5.768, 0.0, 0.0], [0.0, 5.768, 0.0], [0.0, 0.0, 49.841712]], "positions": [[1.26004, 1.610684, 49.483115], [1.18899, 1.693144, 8.10099], [1.190595, 1.688549, 16.457999], [4.07299, 1.190856, 8.633022], [4.07154, 1.186199, 16.987417], [1.623931, 4.494688, 49.482969], [1.69501, 4.577144, 8.10099], [1.687224, 4.566698, 16.479279], [4.57901, 4.074856, 8.633022], [4.588247, 4.063592, 16.997304], [0.278835, -0.147192, 2.088844], [0.371436, 0.053323, 10.458757], [0.348897, 0.110397, 18.827718], [2.605066, 2.737287, 2.088826], [2.512564, 2.937323, 10.458757], [2.517768, 2.795367, 18.824653], [1.240074, 1.634707, 4.46561], [1.18899, 1.693144, 12.816525], [1.233617, 1.647995, 21.245435], [4.065177, 1.16924, 3.963089], [4.07299, 1.190856, 12.284493], [4.061255, 1.172171, 20.686295], [1.643821, 4.518722, 4.465701], [1.69501, 4.577144, 12.816525], [1.695348, 4.569582, 21.198029], [4.586709, 4.053227, 3.963254], [4.57901, 4.074856, 12.284493], [4.587116, 4.063278, 20.650766], [5.387594, 5.676566, 6.279207], [5.396564, 5.714677, 14.64226], [3.264335, 2.792475, 6.279207], [3.255436, 2.830677, 14.64226], [3.261052, 2.787723, 22.993013], [0.001745, 0.044038, -0.027691], [0.0, 0.0, 8.367006], [0.002565, -0.002527, 16.73408], [2.884, 2.884, 8.367006], [2.885277, 2.899549, 16.733046], [0.004382, 0.040041, 4.194074], [0.0, 0.0, 12.550509], [-0.001975, -0.019522, 20.931877], [2.879487, 2.924064, 4.194047], [2.884, 2.884, 12.550509], [2.889375, 2.915261, 20.918111], [2.916044, 5.978657, 2.086642], [2.884581, 5.669675, 10.458757], [2.897216, 5.817432, 18.842744], [5.735738, 3.094674, 2.086602], [5.767419, 2.785675, 10.458757], [5.77389, 2.765059, 18.804633], [2.887159, 0.15566, 6.273971], [2.883419, 0.098325, 14.64226], [-0.003215, 3.039607, 6.273921], [0.000581, 2.982325, 14.64226], [0.021902, 2.882517, 22.992781], [1.221866, 1.679138, 24.789465], [1.215122, 1.669569, 33.015187], [1.215613, 1.669787, 41.268144], [4.118029, 1.238702, 25.382984], [4.099122, 1.214431, 33.643689], [4.099526, 1.215605, 41.89715], [4.052297, 1.152429, 0.195519], [1.720768, 4.606085, 24.813204], [1.668878, 4.553569, 33.015187], [1.668358, 4.55377, 41.268136], [4.538382, 4.127584, 25.432889], [4.552878, 4.098431, 33.643689], [4.552428, 4.099642, 41.897211], [4.599661, 4.036436, 0.195339], [0.411011, 0.113591, 27.137738], [0.414114, 0.101122, 35.393472], [0.41508, 0.102185, 43.6437], [2.470013, 2.973444, 27.139466], [2.469886, 2.985122, 35.393472], [2.468948, 2.986131, 43.643708], [1.217242, 1.668538, 29.519245], [1.215122, 1.669569, 37.771757], [1.215064, 1.671453, 46.015234], [4.101495, 1.216174, 28.892782], [4.099122, 1.214431, 37.143256], [4.098897, 1.215981, 45.393485], [1.670289, 4.554153, 29.514162], [1.668878, 4.553569, 37.771757], [1.669051, 4.555476, 46.015167], [4.554938, 4.09735, 28.888274], [4.552878, 4.098431, 37.143256], [4.553204, 4.099958, 45.393568], [5.381344, 5.783718, 22.99773], [5.35435, 5.666204, 31.266134], [5.353886, 5.666878, 39.521541], [5.360446, 5.667655, 47.767562], [3.298479, 2.784352, 31.26676], [3.298114, 2.782878, 39.521541], [3.291581, 2.783531, 47.767575], [0.003882, -0.028674, 25.075745], [0.0, 0.0, 33.329438], [-0.0002, 0.000897, 41.58189], [2.888862, 2.894076, 25.08538], [2.884, 2.884, 33.329438], [2.884191, 2.884891, 41.581892], [2.882204, 2.928058, -0.027692], [0.000246, -0.001434, 29.20199], [0.0, 0.0, 37.457506], [0.001756, 0.003023, 45.703123], [2.885154, 2.885192, 29.20381], [2.884, 2.884, 37.457506], [2.882333, 2.887007, 45.703124], [2.916032, 5.608124, 27.132369], [2.916199, 5.597778, 35.393472], [2.916002, 5.599573, 43.644991], [5.735783, 2.698947, 27.142134], [5.735801, 2.713778, 35.393472], [5.736017, 2.715559, 43.644995], [2.85504, 0.174351, 22.996319], [2.851708, 0.171064, 31.264588], [2.851801, 0.170222, 39.521541], [2.853117, 0.181903, 47.768925], [0.032191, 3.053459, 31.265405], [0.032199, 3.054222, 39.521541], [0.030918, 3.065908, 47.76893]]}}, "run_times": ["r²SCAN relaxation of a strained layer in the DFT code, 4 runs (20 atoms): 31 to 61 s each on 16 vCPUs (Intel Xeon).", "r²SCAN bands and permittivity of a strained layer in the DFT code, 2 runs (20 atoms): 81 to 93 s each on 16 vCPUs (Intel Xeon).", "r²SCAN, HSE06, dielectric-dependent hybrid and spin–orbit levels of a strained layer in the DFT code, 2 runs (20 atoms): 183 to 189 s each on 16 vCPUs (AMD EPYC, Intel Xeon).", "r²SCAN relaxation of the superlattice (120 atoms): 392 s on 16 vCPUs (Intel Xeon)."]}